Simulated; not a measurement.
{"material": "I4₁/amd Mo₂N(001) on P6₃/mmc PtSb(10-10)", "family": "joints between two conductors", "design": {"substrate": "PtSb", "film": "Mo2N", "fit": 1}, "method": "One abrupt interface between two stoichiometric slabs in vacuum, at 0 K, with the film strained to the substrate. Indices are on the axes of each space group's standard setting. Each crystal was relaxed beforehand in r²SCAN+rVV10 in VASP. The learned potential PET-MAD ranked its faces and endings, and with D3 chose the arrangement, and but for magnetic metals and some other magnets set the film's thinning and inner displacements and each slab's far face, which DFT holds as they are. r²SCAN+rVV10 in our DFT code (PAW, 480 eV, dipole correction) relaxed up to 6 Å on each side of the interface, and the same atoms of each slab alone, for up to three pairs of endings. The values are those of the pair with the highest work of separation less the cost of its two cuts, which is the potential's less what the bare slabs gain in DFT.", "check_against_measurements": {"summary": "The works were compared with published values for 30 pairs. The 6 pairs of solid elements, whose values rest on estimated surface energies, were 0.27 J/m² off (root mean square), but the 24 of a metal on a carbide, nitride or boride, mostly measured as liquid drops and then raised by 28% (the median by which the solid metals' calculated surface energies exceed their liquids' measured surface tensions), were 1.3 J/m² too high on average, and their differences hardly beat predicting none (1.15 against 1.26 J/m²). The work functions of 41 faces, nearly all of elements, were 0.31 eV off, and 0.11 eV too low on average. Works between other compounds, and the distance, are unchecked. About a fifth of the library was added after this comparison: most of its magnets, ordered alloys and semimetals, every crystal of over 24 atoms, and those with Pr, Nd or a noble gas.", "properties": {"work of separation": {"bar": "missed, with an error in a change of 1.18 J/m², against a bar of 0.45 and 1.44 for predicting no change", "least_change_taken_as_resolved": "1.45 J/m²"}, "contact potential": {"bar": "missed, with an error in a change of 0.41 eV, against a bar of 0.30 and 0.82 for predicting no change", "least_change_taken_as_resolved": "0.45 eV"}}}, "warnings": ["Nothing tests how far the two crystals would react in time, or whether this interface could be grown. Other faces, endings or oxygen contents can give very different values."], "substrate": {"formula": "PtSb", "space_group": "P6_3/mmc", "lattice_lengths_A": [4.16, 4.16, 5.52], "face": "(10-10)", "cells_in_the_ending": 1, "outer_planes_before_relaxing": "Sb, Pt₂ at 1.2 Å, Sb at 2.4 Å", "on_the_relaxed_bare_face": "each element's outermost atom lies at a depth of 0.0 Å for Sb and 1.2 Å for Pt", "bare_work_function_eV": 4.63}, "film": {"formula": "Mo2N", "space_group": "I4_1/amd", "lattice_lengths_A": [4.255, 4.255, 7.913], "face": "(001)", "cells_in_the_ending": 1, "outer_planes_before_relaxing": "Mo₂N, Mo₂N at 2.1 Å", "on_the_relaxed_bare_face": "each element's outermost atom lies at a depth of 0.0 Å for N and 0.3 Å for Mo", "note": "The lattice lengths are the unstrained crystal's, and the bare levels the strained film's.", "bare_work_function_eV": 3.85}, "fit": "4 cells of Mo₂N(001) on 3 of PtSb(10-10), with [100] along [1-210], in 68.9 Å² and 120 atoms; the film is strained by −2.2% and −2.7% in the plane and +5.4% along its normal", "values": {"work_of_separation_J_per_m2": 1.76, "shortest_distance_across_A": 2.64, "contact_potential_eV": -0.78}, "standard_errors": {}, "definitions": {"work_of_separation_J_per_m2": "The energy to part the interface into two relaxed slabs, with the film still strained.", "shortest_distance_across_A": "The shortest distance between an atom of the substrate and one of the film.", "contact_potential_eV": "The film's work function less the substrate's, on the bare faces that join."}, "search": ["the learned potential PET-MAD, with D3's dispersion, relaxed 32 placings, and has a work of separation of 1.89 J/m² for this one", "PtSb ends, before relaxing and in one cell of its face, in Sb, Pt₂ at 1.2 Å, Sb at 2.4 Å", "Mo₂N ends, before relaxing and in one cell of its face, in Mo₂N, Mo₂N at 2.1 Å"], "other_endings": [], "bonding": "shortest distance across 2.64 Å (Mo–Sb, the film's atom first); contacts within 1.17 times their covalent radii and 0.7 Å of both atoms' shortest: Mo–Sb 8.7 per nm² at 2.64–2.97 Å, Mo–Pt 2.9 per nm² at 3.30–3.31 Å", "structure": {"cell_A": [[4.16, 0.0, 0.0], [0.0, 16.561, 0.0], [0.0, 0.0, 40.32]], "symbols": "Sb Pt Pt Sb Sb Pt Pt Sb Sb Pt Pt Sb Sb Pt Pt Sb Sb Pt Pt Sb Sb Pt Pt Sb Sb Pt Pt Sb Sb Pt Pt Sb Sb Pt Pt Sb Sb Pt Pt Sb Sb Pt Pt Sb Sb Pt Pt Sb Mo N Mo Mo N Mo Mo N Mo Mo N Mo Mo N Mo Mo N Mo Mo N Mo Mo N Mo Mo N Mo Mo N Mo Mo N Mo Mo N Mo Mo N Mo Mo N Mo Mo N Mo Mo N Mo Mo N Mo Mo N Mo Mo N Mo Mo N Mo Mo N Mo Mo N Mo Mo N Mo Mo N Mo", "substrate_atoms": 48, "positions_from_the_learned_potential_A": [[0.0, 1.38, 7.39], [2.07, 0.01, 8.61], [2.08, 2.75, 8.61], [4.16, 4.14, 9.65], [2.08, 1.38, 10.93], [4.16, 16.56, 12.09], [4.16, 2.76, 12.1], [2.08, 4.14, 13.28], [0.0, 1.38, 14.48], [2.08, 16.56, 15.66], [2.08, 2.77, 15.67], [0.0, 4.2, 16.82], [2.09, 1.38, 18.03], [0.01, 0.02, 19.1], [0.01, 2.75, 19.07], [2.08, 4.19, 20.18], [0.0, 6.9, 7.39], [2.07, 5.53, 8.61], [2.08, 8.27, 8.61], [4.16, 9.66, 9.65], [2.08, 6.9, 10.93], [4.16, 5.52, 12.09], [4.16, 8.28, 12.1], [2.08, 9.66, 13.28], [0.0, 6.9, 14.48], [2.08, 5.54, 15.68], [2.08, 8.28, 15.7], [4.16, 9.65, 16.86], [2.08, 6.92, 18.12], [0.0, 5.56, 19.3], [4.15, 8.29, 19.23], [2.08, 9.64, 20.44], [0.0, 12.42, 7.39], [2.07, 11.05, 8.61], [2.08, 13.79, 8.61], [4.16, 15.18, 9.65], [2.08, 12.42, 10.93], [4.16, 11.04, 12.09], [4.16, 13.81, 12.1], [2.08, 15.18, 13.28], [0.0, 12.42, 14.48], [2.08, 11.04, 15.69], [2.08, 13.79, 15.68], [0.0, 15.14, 16.82], [2.09, 12.4, 18.1], [0.01, 11.03, 19.17], [0.01, 13.76, 19.29], [2.09, 15.15, 20.16], [4.14, 11.59, 32.57], [2.05, 11.62, 32.93], [2.11, 9.55, 32.55], [4.14, 13.68, 30.79], [4.15, 11.61, 30.55], [2.07, 11.62, 30.67], [2.07, 13.68, 28.78], [4.15, 13.69, 28.61], [0.01, 11.62, 28.46], [2.09, 11.62, 26.78], [2.08, 13.69, 26.62], [4.16, 9.55, 26.51], [4.15, 11.62, 24.5], [2.07, 11.62, 24.68], [2.07, 9.55, 24.45], [0.02, 13.7, 22.58], [4.15, 11.65, 22.37], [2.07, 11.53, 22.61], [4.14, 7.45, 32.57], [2.05, 7.48, 32.93], [2.11, 5.41, 32.55], [4.14, 9.54, 30.79], [4.15, 7.47, 30.55], [2.07, 7.48, 30.67], [2.07, 9.54, 28.78], [4.15, 9.55, 28.61], [0.01, 7.48, 28.46], [2.08, 7.48, 26.78], [2.08, 9.55, 26.62], [0.0, 5.43, 26.51], [4.16, 7.47, 24.49], [2.07, 7.47, 24.67], [2.07, 5.41, 24.42], [0.01, 9.54, 22.53], [4.15, 7.43, 22.37], [2.07, 7.59, 22.59], [4.14, 3.31, 32.57], [2.05, 3.34, 32.93], [2.11, 1.27, 32.55], [4.14, 5.4, 30.79], [4.15, 3.33, 30.55], [2.07, 3.34, 30.67], [2.07, 5.4, 28.78], [4.15, 5.41, 28.61], [0.01, 3.34, 28.46], [2.08, 3.35, 26.83], [2.08, 5.41, 26.61], [0.0, 1.27, 26.53], [4.16, 3.34, 24.57], [2.08, 3.34, 24.79], [2.08, 1.27, 24.48], [0.02, 5.39, 22.57], [4.15, 3.29, 22.44], [2.07, 3.35, 22.7], [4.14, 15.73, 32.57], [2.05, 15.76, 32.93], [2.11, 13.69, 32.55], [4.14, 1.26, 30.79], [4.15, 15.75, 30.55], [2.07, 15.76, 30.67], [2.07, 1.26, 28.78], [4.15, 1.27, 28.61], [0.01, 15.76, 28.46], [2.08, 15.76, 26.84], [2.08, 1.27, 26.64], [0.0, 13.67, 26.51], [4.16, 15.75, 24.58], [2.08, 15.75, 24.81], [2.08, 13.69, 24.43], [0.03, 1.26, 22.65], [4.15, 15.77, 22.46], [2.08, 15.78, 22.72]], "relaxed_positions_A": [[0.0, 1.38, 7.39], [2.07, 0.01, 8.61], [2.08, 2.75, 8.61], [4.16, 4.14, 9.65], [2.08, 1.38, 10.93], [4.16, 16.56, 12.09], [4.16, 2.76, 12.1], [2.08, 4.14, 13.28], [0.0, 1.38, 14.48], [2.08, 16.56, 15.69], [2.08, 2.77, 15.68], [0.0, 4.19, 16.83], [2.08, 1.39, 18.07], [0.0, 0.01, 19.12], [0.0, 2.76, 19.1], [2.08, 4.2, 20.23], [0.0, 6.9, 7.39], [2.07, 5.53, 8.61], [2.08, 8.27, 8.61], [4.16, 9.66, 9.65], [2.08, 6.9, 10.93], [4.16, 5.52, 12.09], [4.16, 8.28, 12.1], [2.08, 9.66, 13.28], [0.0, 6.9, 14.48], [2.08, 5.55, 15.7], [2.08, 8.28, 15.71], [4.16, 9.66, 16.87], [2.08, 6.93, 18.14], [0.0, 5.55, 19.35], [4.16, 8.29, 19.22], [2.08, 9.61, 20.52], [0.0, 12.42, 7.39], [2.07, 11.05, 8.61], [2.08, 13.79, 8.61], [4.16, 15.18, 9.65], [2.08, 12.42, 10.93], [4.16, 11.04, 12.09], [4.16, 13.81, 12.1], [2.08, 15.18, 13.28], [0.0, 12.42, 14.48], [2.08, 11.04, 15.71], [2.08, 13.78, 15.71], [0.0, 15.13, 16.84], [2.08, 12.38, 18.14], [0.0, 11.03, 19.2], [0.0, 13.77, 19.35], [2.08, 15.15, 20.18], [4.13, 11.59, 32.64], [2.05, 11.62, 33.0], [2.1, 9.55, 32.62], [4.14, 13.68, 30.86], [4.14, 11.61, 30.62], [2.06, 11.62, 30.74], [2.07, 13.68, 28.85], [4.14, 13.69, 28.68], [0.0, 11.62, 28.53], [2.07, 11.62, 26.86], [2.08, 13.69, 26.67], [4.16, 9.55, 26.57], [4.16, 11.61, 24.56], [2.07, 11.62, 24.73], [2.08, 9.55, 24.5], [-0.0, 13.7, 22.65], [4.16, 11.67, 22.47], [2.08, 11.55, 22.66], [4.13, 7.45, 32.64], [2.05, 7.48, 33.0], [2.1, 5.41, 32.62], [4.14, 9.54, 30.86], [4.14, 7.47, 30.62], [2.06, 7.48, 30.74], [2.07, 9.54, 28.85], [4.14, 9.55, 28.68], [0.0, 7.48, 28.53], [2.07, 7.48, 26.86], [2.08, 9.55, 26.66], [-0.0, 5.43, 26.58], [4.16, 7.49, 24.55], [2.07, 7.48, 24.72], [2.08, 5.41, 24.48], [0.0, 9.55, 22.6], [4.16, 7.44, 22.46], [2.08, 7.55, 22.66], [4.13, 3.31, 32.64], [2.05, 3.34, 33.0], [2.1, 1.27, 32.62], [4.14, 5.4, 30.86], [4.14, 3.33, 30.62], [2.06, 3.34, 30.74], [2.07, 5.4, 28.85], [4.14, 5.41, 28.68], [0.0, 3.34, 28.53], [2.07, 3.34, 26.91], [2.08, 5.41, 26.66], [-0.0, 1.27, 26.6], [4.15, 3.34, 24.65], [2.07, 3.34, 24.85], [2.08, 1.27, 24.51], [-0.0, 5.4, 22.64], [4.16, 3.3, 22.56], [2.08, 3.35, 22.75], [4.13, 15.73, 32.64], [2.05, 15.76, 33.0], [2.1, 13.69, 32.62], [4.14, 1.26, 30.86], [4.14, 15.75, 30.62], [2.06, 15.76, 30.74], [2.07, 1.26, 28.85], [4.14, 1.27, 28.68], [0.0, 15.76, 28.53], [2.07, 15.76, 26.92], [2.08, 1.27, 26.7], [-0.0, 13.67, 26.59], [4.15, 15.76, 24.66], [2.07, 15.76, 24.87], [2.08, 13.69, 24.48], [-0.0, 1.26, 22.74], [4.16, 15.79, 22.57], [2.08, 15.76, 22.76]], "largest_force_eV_per_A": 0.031}, "run_times": ["structure search with the learned potential PET-MAD and D3 (120 atoms): 264 s on 16 vCPUs (AMD EPYC).", "r²SCAN+rVV10 relaxation of a slab in our DFT code, 3 runs (48 to 120 atoms): 146 to 595 s each on 16 vCPUs (Intel Xeon).", "r²SCAN+rVV10 single point of a slab in our DFT code, 3 runs (48 to 120 atoms): 51 to 406 s each on 16 vCPUs (Intel Xeon)."]}